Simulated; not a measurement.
{"formula": "TiTa5Mn6", "space_group": "Cmmm", "property": "optical response and colour of a metal", "method": {"name": "r²SCAN", "program": "dft", "known_error": "In our tests on 21 metals, its reflectance near 633 nm missed the measured one by 4 percentage points in the median, but by 19 to 28 in copper, TiN and AuAl₂, and in an earlier test by 38 in VN."}, "notes": ["The spectrum is that of independent particles, without local fields or spin–orbit coupling. The free electrons' damping isn't calculated, but taken as 0.1 eV. The transitions between bands are smeared by 0.1 eV, and their lifetimes, which would smooth peaks and dips, are left out.", "A reflectance is a flat surface's at normal incidence, and the colour is that of its mirror reflection in daylight. They and ε are means over polarisations. The film is free-standing and has that mean ε, and the sunlight is AM1.5G. The sphere is far smaller than the wavelength, and a value for a range is a mean over photon energy.", "The lowest plasmon is taken as the first energy at which ε₁ rises through zero with an ε₂ under 2, or under 5 if that zero is sharp. The strongest peak of energy loss can lie far higher. Over 8 eV ε₁ often grazes zero, so the plasmon can be many eV wide, and another zero could have counted. Its energy hasn't been tested against measurement."], "values": {"unscreened_plasma_energy_of_free_electrons_eV": 4.71, "least_unscreened_plasma_energy_over_polarisations_eV": 4.59, "polarisation_of_plasmon_and_onset": "none, as they are those of the mean ε", "lowest_plasmon_eV": 22.26, "interband_onset_eV": null, "reflectance_percent": {"450 nm": 61, "550 nm": 59, "633 nm": 58, "650 nm": 57}, "permittivity_at_633_nm": {"ε1": 22, "ε2": 34}, "interband_ε2": {"0.5 eV": 5.2, "0.75 eV": 9.3, "1 eV": 10, "1.25 eV": 12, "1.5 eV": 21, "2 eV": 34, "3 eV": 30, "5 eV": 17}, "colour_CIELAB": {"L*": 82, "a*": -1, "b*": -1, "C*": 2}, "sunlight_absorbed_by_an_opaque_piece_percent": 44, "daylight_through_a_10_nm_film_percent": 10, "width_of_hyperbolic_range_eV": 0.0, "absorption_of_a_small_sphere_in_water_um2_per_um3": {"400 to 700 nm": 6.6, "700 to 1350 nm": 2.6}, "mean_interband_ε2_from_800_to_2500_nm": 12}, "structure": {"cell": {"a": 4.287, "b": 12.855, "c": 6.065}, "sites": [["Ti", "2a", 0, 0, 0], ["Ta", "2d", 0, 0, 0.5], ["Ta", "4i", 0, 0.3348, 0], ["Ta", "4j", 0, 0.3337, 0.5], ["Mn", "4l", 0, 0.5, 0.2498], ["Mn", "8n", 0, 0.1667, 0.2496]], "relaxed_in": "r²SCAN", "starting_structure": "a calculated one from the Alexandria database"}, "ground_state": {"method": "r²SCAN", "program": "dft", "energy_above_hull_meV_per_atom": 0, "magnetic_order": "none"}, "notes_on_the_results": {"notes": ["The free electrons' plasma energy is 4.71 eV (4.8 along a, 4.6 along b and 4.8 along c). The mean ε₁ first rises through zero at 0.82 eV, but with an ε₂ of 14 that is too damped to count as a plasmon. The lowest zero that is sharp, or has little loss, is the plasmon at 22.26 eV.", "Up to 8 eV, the mean ε₂ of the transitions between bands has local peaks of 39 at 2.4 eV and 19 at 4.8 eV. It is already over 1 at 0.3 eV, the lowest energy that is looked at, so no onset is given. A clear window, in which it stays under 1 just above the plasmon, is looked for only where the plasmon lies under 5 eV.", "Between 0.5 and 5 eV, a small sphere of it in water absorbs with its most prominent peak at 4.32 eV, where its cross-section for each volume is 37 μm² per μm³ and ε is −3.0 + 12i for the polarisation that absorbs most. The sphere's plasmon needs ε₁ near −3.5 and a small ε₂."]}, "run_times": {"this_property": ["r²SCAN single point with independent-particle optics (12 atoms, 360 k-points, 180-point k-mesh for the optics, 197 bands, k·p interpolation between the k-points): 3.7 min on 4 vCPUs (AMD EPYC)."]}}